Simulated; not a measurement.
{"formula": "Ag8SiTe6", "space_group": "Pmn2_1", "property": "orbital make-up of the electronic states", "method": {"name": "r²SCAN+rVV10, with Löwdin's projections of the states", "program": "our DFT code", "known_error": "In our tests on 61 crystals, our DFT code and VASP agreed within 0.05 eV on a centre and 1 point on a share nine times in ten, but another choice of orbitals often changes a share by 10 to 60% of itself, and typically moves a centre by 0.1 eV, or by 0.3 for an early metal's d and 0.7 for a metal's p."}, "notes": ["Our DFT code projects the states on free atoms' orbitals, made orthogonal by Löwdin's method, and our own script averages over energy, so counts and shares are approximate.", "A shell's centre is the mean energy of the middle 80% of its filled states, over all its element's atoms, and its marks are the means around their 10% and 90% points. Its count includes its share of the bonds, so a formally empty shell has one too.", "Energies are from the valence-band top, and states are counted down to −12 eV, or −17 for Si 3p, Te 5s and Te 5p. A shell may have gaps between its marks, so its centre is a mean and needn't be a level. Weight in a distant band can pull a mark far out, and the centre too.", "The shares of the highest filled and the lowest empty state are means over any states that are degenerate with them. Those within 0.3 eV can differ, since a flatter band nearby can outweigh that state.", "These states are calculated without spin–orbit coupling, which would split Te 5p.", "The remaining notes are on the crystal's structure and ground state.", "r²SCAN+rVV10 puts Cu's and Ag's filled d levels too high, so such a compound's gap is typically 0.6 to 1.1 eV too narrow, and can close.", "With spin–orbit coupling a gap in r²SCAN+rVV10 is usually too narrow, so it needn't be nearer the real one than the gap without."], "caution": "Some of these results are doubtful; see the notes after them.", "structure": {"cell": {"a": 8.19, "b": 8.091, "c": 11.603}, "sites": [["Ag", "2a", 0, 0.0925, 0], ["Ag", "2a", 0, 0.2219, 0.4176], ["Ag", "4b", 0.1805, 0.6509, 0.1275], ["Ag", "4b", 0.1878, 0.0189, 0.2126], ["Ag", "4b", 0.2118, 0.6033, 0.8014], ["Si", "2a", 0, 0.7467, 0.4736], ["Te", "2a", 0, -0.0031, 0.5978], ["Te", "2a", 0, 0.308, 0.1865], ["Te", "2a", 0, 0.4904, 0.5931], ["Te", "2a", 0, 0.7663, 0.9461], ["Te", "4b", 0.2447, 0.2508, 0.8559]], "relaxed_in": "r²SCAN+rVV10", "starting_structure": "a calculated one from the Alexandria database"}, "values": {"filled_shells": {"Ag 4d": {"electrons_per_atom": 9.9, "centre_eV": -4.1, "lower_mark_eV": -5.1, "upper_mark_eV": -2.9}, "Si 3p": {"electrons_per_atom": 2.5, "centre_eV": null, "lower_mark_eV": null, "upper_mark_eV": -2.1}, "Te 5s": {"electrons_per_atom": 1.8, "centre_eV": -11.38, "lower_mark_eV": -12.4, "upper_mark_eV": -6.4}, "Te 5p": {"electrons_per_atom": 4.6, "centre_eV": -2.89, "lower_mark_eV": -5.6, "upper_mark_eV": -0.6}}, "shares_within_0.3_eV_of_the_valence_band_top_percent": {"Te 5p": 73, "Ag 4d": 21, "Te 5s": 1, "the rest": 5}, "shares_within_0.3_eV_of_the_conduction_band_bottom_percent": {"Te 5p": 41, "Ag 4d": 8, "Te 5s": 7, "Si 3p": 2, "the rest": 41}, "shares_of_the_highest_filled_state_percent": {"Te 5p": 75, "Ag 4d": 20, "Te 5s": 1, "the rest": 4}, "shares_of_the_lowest_empty_state_percent": {"Te 5p": 30, "Te 5s": 15, "Ag 4d": 10, "the rest": 45}}, "ground_state": {"method": "r²SCAN+rVV10", "program": "our DFT code", "energy_above_hull_meV_per_atom": 0, "magnetic_order": "none"}, "notes_on_the_results": {"notes": ["Part of Si 3p lies far down, among the s bands, which pull its lower mark down to −11.5 eV, and can pull its centre too, which comes out at −5.35 eV, so neither is given as a value.", "The rest of the states lies in shells that aren't named, such as most elements' outer s, or in no orbital, as between the atoms. At the conduction-band bottom it is so large that the named shells are a poor description. Most metals' empty p shells aren't projected on, so their neighbours' counts and shares take in part of that weight.", "The remaining notes are on the crystal's structure and ground state.", "Learned potentials relaxed some other structures of this formula and put them higher, and DFT didn't calculate them, so one may still be lower.", "The ground state's band edges weren't searched for again with spin–orbit coupling, so its gap with that may be too wide."]}, "run_times": {"this_property": ["Our DFT code, r²SCAN+rVV10 single point with density of states (30 atoms, 48 k-points, 245-point k-mesh for the density of states): 9.9 min on 16 vCPUs (Intel Xeon)."]}}